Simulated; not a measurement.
{"formula": "K2Mg2AsP", "space_group": "P4mm", "property": "point defect", "of": {"defect": "Al on Mg's site"}, "method": {"name": "r²SCAN+rVV10 supercell at one k-point, searched from several starting structures in PBEsol, corrected for its size, and set against HSE06's band edges", "program": "VASP 6.6.1, with our DFT code for the band edges and the permittivity, and pydefect 0.10.1 for the correction"}, "notes": ["Charges from +1 to −1 were calculated, in a supercell of 48 atoms whose images lie 11.8 Å apart. There, at one mean-value k-point, away from Γ, VASP relaxed ten defect structures with PBEsol, and then, with r²SCAN+rVV10, the best at each charge that the defect held. A relaxation stops, often at its first step in the second functional, once it is predicted to gain under 4 meV more in the first or 8 meV in the second, and that gain is counted. One that runs out of steps may have up to 50 meV left. The size correction (after Kumagai and Oba) uses a static permittivity of 8.2 to 11.2 by axis.", "Only the nearest neighbours are listed, so longer bonds may be left out.", "The remaining notes are on the crystal's structure and ground state.", "The gap in r²SCAN+rVV10 is typically 20 to 30% too narrow, by our tests."], "caution": "Some of these results are doubtful; see the notes after them.", "values": {"host_band_gap_eV": 2.27, "stable_charges": [1, 0], "transition_levels": [{"charges": "+1/0", "above_valence_band_eV": 2.24, "below_conduction_band_eV": 0.03, "kind": "shallow donor"}], "formation_energy_with_fermi_level_at_valence_band_top_eV": {"+1": -1.1, "0": 1.14}, "formation_energy_with_fermi_level_in_mid_gap_eV": 0.03, "growth_for_these_energies": {"favours_the_defect": "most", "chemical_potentials_from_elements_at_0_K_eV": {"Al": 0.0, "Mg": -0.49}, "in_equilibrium_with": ["elemental Al", "solid KMgP from the Materials Project", "solid K₃Al₂P₃ (structure by analogy)"]}}, "structure": {"cell": {"a": 4.481, "c": 7.607}, "sites": [["K", "1a", 0, 0, 0], ["K", "1b", 0.5, 0.5, 0.2791], ["Mg", "2c", 0.5, 0, 0.645], ["As", "1a", 0, 0, 0.4495], ["P", "1b", 0.5, 0.5, 0.8278]], "relaxed_in": "r²SCAN+rVV10", "starting_structure": "a calculated one from the Open Quantum Materials Database"}, "ground_state": {"method": "r²SCAN+rVV10", "program": "our DFT code", "energy_above_hull_meV_per_atom": 2, "magnetic_order": "none"}, "notes_on_the_results": {"notes": ["Aligned by the mean electrostatic potential, HSE06's valence-band top lies 0.25 eV below r²SCAN+rVV10's, and its conduction-band bottom level with r²SCAN+rVV10's, whose gap is 2.03 eV with the supercell's settings. Unless it is said below, a deep level stays put while those edges move, so its depth changes by that edge's shift.", "The level (+1/0) is shallow: no deeper state of its electron was found by a search that began in PBEsol, and a hydrogen-like model with a calculated band mass of 0.21 free-electron masses binds it by roughly 0.028 eV.", "At a charge of +1, it has 2 P at 2.47 Å, 2 As at 2.56 Å and 4 Mg at 3.19 Å, where Mg had 2 P at 2.64 Å, 2 As at 2.69 Å and 4 Mg at 3.17 Å.", "These energies put the crystal 2 meV per atom above its competing phases of other formulas, which is within the functional's error, so it is taken as level with them, which narrows the chemical potentials' range or fixes them.", "At a charge of −1 the extra electrons spread widely from each of the search's usual starting structures that settled in PBEsol, whose conduction band lies too low. So four distorted starting structures were relaxed again at a k-point where that band lies 0.33 eV higher. None gave a settled structure with those electrons localised in the gap. A DX centre isn't ruled out.", "With the Fermi level less than 1.10 eV above the valence-band top its energy is below zero, so it would form until it had pushed the Fermi level back."], "on_the_method": {"known_error": "Twenty donors' levels were 0.15 eV from measured ones on average, but the seven deeper than 0.1 eV were 0.4 off and the worst 1.4; formation energies were 0.5 eV off for Schottky and Frenkel pairs, nearly all in halides, and a like calculation of neutral oxygen vacancies was 0.8 eV off."}}, "run_times": {"this_property": ["Our DFT code, r²SCAN single point, 2 runs (6 atoms): 7 s (75 k-points) and 12 s (294 k-points) on 4 vCPUs (Intel Xeon).", "Our DFT code, r²SCAN single point with band energies, 3 runs (6 atoms): from 5 s (128 k-points, bands at 4 k-points) to 18 s (75 k-points, bands at 64 k-points) on 4 vCPUs, summing to 29 s.", "Our DFT code, HSE06 single point with band energies (6 atoms, 75 k-points, bands at 2 k-points): 14 s on 16 vCPUs (AMD EPYC).", "Our DFT code, r²SCAN DFPT Γ-point phonons, permittivity and Born charges with their ground state (6 atoms, 100 k-points, further k-points of its own for the field's response): 39 s on 4 vCPUs (AMD EPYC).", "pydefect, finite-size charge corrections, 9 runs: 2 to 3 s each on 4 vCPUs (AMD EPYC), summing to 20 s.", "Its runs, timed or not, include those on the perfect crystal, and any on an element, but not those behind its hull of competing phases."]}}